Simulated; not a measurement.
{"formula": "Sc2IrPd", "space_group": "P4/mmm", "property": "orbital make-up of the electronic states", "method": {"name": "r²SCAN, with Löwdin's projections of the states", "program": "our DFT code", "known_error": "In our tests on 61 crystals, our DFT code and VASP agreed within 0.05 eV on a centre and 1 point on a share nine times in ten, but another choice of orbitals often changes a share by 10 to 60% of itself, and typically moves a centre by 0.1 eV, or by 0.3 for an early metal's d and 0.7 for a metal's p."}, "notes": ["Our DFT code projects the states on free atoms' orbitals, made orthogonal by Löwdin's method, and our own script averages over energy, so counts and shares are approximate.", "A shell's centre is the mean energy of the middle 80% of its filled states, over all its element's atoms, and its marks are the means around their 10% and 90% points. Its count includes its share of the bonds, so a formally empty shell has one too.", "Energies are from the Fermi level, and states are counted down to −12 eV, or −17 for Sc 3d. A shell may have gaps between its marks, so its centre is a mean and needn't be a level. Weight in a distant band can pull a mark far out, and the centre too.", "Densities of states are of both spins, and are converged to about 5%, except beside narrow peaks and in dips. Those at the Fermi level are averaged over about 0.1 eV, so beside a steep edge they take in its tail.", "The rest of the states lies in shells that aren't named, such as most elements' outer s, or in no orbital, as between the atoms. Most metals' empty p shells aren't projected on, so their neighbours' counts and shares take in part of that weight.", "The d shell of Sc is wide enough to take in part of the neighbours' states, so its weight in the filled states and at the Fermi level can be too high.", "These states are calculated without spin–orbit coupling, which would split Ir 5d."], "structure": {"cell": {"a": 4.635, "c": 3.192}, "sites": [["Sc", "2e", 0, 0.5, 0.5], ["Ir", "1a", 0, 0, 0], ["Pd", "1c", 0.5, 0.5, 0]], "relaxed_in": "r²SCAN", "starting_structure": "a calculated one from the Open Quantum Materials Database"}, "values": {"filled_shells": {"Sc 3d": {"electrons_per_atom": 1.8, "centre_eV": -2.8, "lower_mark_eV": -4.7, "upper_mark_eV": -0.5}, "Ir 5d": {"electrons_per_atom": 8.1, "centre_eV": -2.97, "lower_mark_eV": -4.4, "upper_mark_eV": -1.8}, "Pd 4d": {"electrons_per_atom": 9.3, "centre_eV": -3.82, "lower_mark_eV": -4.7, "upper_mark_eV": -2.4}}, "states_at_the_fermi_level_per_eV_per_atom": 0.4, "mean_states_per_eV_per_atom_in_ranges_from_the_fermi_level": {"−1.5 to 0 eV": 0.38, "−0.3 to 0 eV": 0.41, "0 to 0.3 eV": 0.43, "0 to 1.5 eV": 0.79}, "shares_at_the_fermi_level_percent": {"Sc 3d": 47, "Pd 4d": 12, "Ir 5d": 11, "the rest": 29}, "states_at_the_fermi_level_per_eV_per_atom_of_its_element": {"Sc 3d": 0.38, "Ir 5d": 0.18, "Pd 4d": 0.19}}, "ground_state": {"method": "r²SCAN", "program": "our DFT code", "energy_above_hull_meV_per_atom": 12, "magnetic_order": "none"}, "notes_on_the_results": {"notes": ["Within 1.5 eV of the Fermi level the density of states, per eV and atom and averaged over about 0.1 eV, is highest (1.12) at +1.20 eV. Within 1.5 eV of the Fermi level it is lowest (0.33) at −0.75 eV.", "The remaining notes are on the crystal's structure and ground state.", "The crystal lies 12 meV per atom above another structure of this formula, one from the Materials Project in space group Fm-3m."]}, "run_times": {"this_property": ["Our DFT code, r²SCAN single point with density of states (4 atoms, 704 k-points, 4,116-point k-mesh for the density of states): 25 s on 4 vCPUs (AMD EPYC)."]}}